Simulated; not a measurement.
{"formula": "Rb4HgPu3S8", "space_group": "R-3m", "property": "magnetic ground state among collinear orders", "method": {"name": "r²SCAN+rVV10", "program": "dft", "known_error": "On compounds of Ce, Yb and the actinides in our tests, it told rightly whether a magnet has a net moment or is an antiferromagnet in 29 of 41, and gave moments to 30 of 43 that have no magnetic order."}, "notes": ["The moments are spins alone, and a site's is that within a sphere whose radius is about 0.4 of its atom's shortest bond.", "A label such as S1 counts that element's sites, in the structure's order.", "The values with spin–orbit coupling rest on a further run, with no atom moved and the spins started along c. All the others leave it out. A small change in an actinide's spin doesn't show that the coupling matters little.", "The polarisation is averaged over about 0.1 eV.", "A partly filled 5f shell has several states in r²SCAN, and a calculation can end in one that is up to 0.1 eV per atom above the lowest, with another gap and another ranking of the magnetic orders.", "The moments on plutonium are the spins alone, without the orbital moment, which opposes the spin and is usually as large or larger. The real moments on plutonium, and their order, may be quite different, or they may vanish. With five 5f electrons plutonium's real moment is about 1 μB at most, and with six it is zero, so a larger spin here doesn't mean a larger real moment.", "r²SCAN+rVV10 can give a metal moments that are too large, or that the real one lacks, and can choose the wrong order."], "caution": "Some of these results are doubtful; see the notes after them.", "values": {"magnetic_order": "ferromagnetic", "kind_of_order_is_decided_in_this_method": false, "net_moment_μB_per_formula_unit": 14.0, "magnetisation_T": 0.37, "site_moments_μB": {"Pu": 4.51, "S1": -0.08, "S2": -0.06}, "spin_polarisation_at_fermi_level_percent": 100, "whole_band_gap_of_the_insulating_spin_eV": 1.55, "with_spin_orbit": {"sizes_of_spin_moments_μB": {"Pu": 4.33}, "net_spin_moment_μB_per_formula_unit": 13.54}, "without_it_on_the_same_k_points": {"sizes_of_spin_moments_μB": {"Pu": 4.51}, "net_spin_moment_μB_per_formula_unit": 14.0}, "list_of_orders": [{"order": "parallel spins", "energy_meV_per_magnetic_atom": 0}, {"order": "spins opposed in none of the Pu–Pu pairs at 4.10 Å and all at 7.94 Å", "energy_meV_per_magnetic_atom": 0.1}, {"order": "spins opposed in 1/3 of the Pu–Pu pairs at 4.10 Å and 2/3 at 7.94 Å", "energy_meV_per_magnetic_atom": 21}, {"order": "spins opposed in 1/3 of the Pu–Pu pairs at 4.10 Å and 5/6 at 7.94 Å", "energy_meV_per_magnetic_atom": 24}]}, "structure": {"cell": {"a": 8.207, "c": 22.724}, "sites": [["Rb", "3a", 0, 0, 0], ["Rb", "9e", 0.5, 0, 0], ["Hg", "3b", 0, 0, 0.5], ["Pu", "9d", 0.5, 0, 0.5], ["S", "6c", 0, 0, 0.2322], ["S", "18h", 0.164, 0.836, 0.102]], "relaxed_in": "r²SCAN+rVV10", "starting_structure": "a calculated one from the Alexandria database"}, "ground_state": {"method": "r²SCAN+rVV10", "program": "dft", "energy_above_hull_meV_per_atom": 32}, "notes_on_the_results": {"notes": ["By their coarse meshes of k-points, the list's energies can be several meV off.", "The magnetic order is undecided, since the lowest states are too close to rank with confidence. One of them has opposed spins and no net moment, and the values are for another.", "This is the lowest state found from six collinear starts. The list's distances and energies, per Pu, are from rougher runs with fewer k-points, on the structure relaxed from parallel spins. With the full k-points, and relaxed only where that promised a gain, the best other state lies 0.1 meV per Pu higher. The list leaves out further states, from +33 up.", "The ground state's Fermi level lies less than 0.1 eV below a gap of about 0.3 eV, with 1 hole between them for every 16 atoms. It is a half-metal, with its gap in the minority spin. r²SCAN puts the filled 5f levels of plutonium too high and the empty ones too low, which can close a gap, and then makes its magnetic order and spin polarisation unreliable.", "Spin–orbit coupling takes the ground state's density of states at the Fermi level from 0.58 to 0.74 per eV per atom. So large a change may come from a sharp peak, and is then unreliable."]}}